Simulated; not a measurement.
{"formula": "Ti5Ga2Si", "space_group": "I4/mcm", "property": "relaxed structure and formation energy", "method": {"name": "r²SCAN", "program": "dft", "known_error": "On alloys and other crystals with few anions or none in our tests, it missed measured formation enthalpies by 0.05 eV per atom and volumes by 1.5% on average. Its competing phases and elements may have used any of our builds. Put on one zero, their energies agreed within 0.13 meV per atom in nine of ten, but about one magnetic run in fifty ended in another state."}, "notes": ["A learned potential took the relaxation's first steps, and DFT finished it. No distortion of lower symmetry was looked for, except any that an order of spins or orbitals brings, so the crystal may be unstable against one.", "The hull is built from a list of measured and predicted phases of these elements, in the same method. Most of those were relaxed by a learned potential and then loosely by DFT, which in a few left the potential's cell as it was.", "In our tests the cohesive energies of 22 transition metals missed by 0.4 eV per atom on average, and a compound carries its elements' errors in proportion.", "The states at the Fermi level are averaged over about 0.1 eV.", "A label such as Ti1 counts that element's sites, in the structure's order.", "The formation energy is relative to ω-Ti (lower in r²SCAN than its usual form), α-Ga and diamond Si.", "Our list of phases has no other structure of this formula, so none was compared.", "r²SCAN can give a metal moments that are too large, or that the real one lacks, and can choose the wrong order."], "values": {"formation_energy_eV_per_atom": -0.527, "energy_above_hull_meV_per_atom": 79, "cohesive_energy_eV_per_atom": 4.75, "band_gap_eV": 0.0, "states_at_fermi_level_per_eV_per_atom": 0.68, "unenhanced_sommerfeld_coefficient_mJ_per_K2_per_mol_of_atoms": 1.6, "density_g_per_cm3": 5.22, "volume_Å3_per_atom": 16.19, "magnetic_order": "ferromagnetic", "kind_of_order_is_decided_in_this_method": true, "net_moment_μB_per_formula_unit": 4.16, "dimensions_of_bonding": 3, "is_polar": false, "nearest_neighbours_Å": {"Ga–Ga": 2.5, "Ti–Ga": 2.61, "Ti–Si": 2.73}, "neighbours": {"Ti1": "4 Ga at 2.63 Å, 2 Si at 2.87 Å and 8 Ti at 3.07 Å", "Ti2": "3 Ga (1 at 2.61 and 2 at 2.69 Å), 6 Ti (1 at 2.70 and 5 at 3.07 to 3.17 Å) and 2 Si at 2.73 Å", "Ga": "1 Ga at 2.50 Å and 8 Ti (2 at 2.61, 2 at 2.63 and 4 at 2.69 Å)", "Si": "10 Ti (8 at 2.73 and 2 at 2.87 Å)"}, "shortest_distances_of_other_pairs_Å": {"Ga–Si": 3.89}, "lowest_mixture_of_other_formulas": [{"formula": "Ti5Ga3", "space_group": "I4/mcm", "share_of_atoms": 0.667, "formation_energy_eV_per_atom": -0.507, "structure_is_from": "the Materials Project"}, {"formula": "Ti5Si3", "space_group": "P6_3/mcm", "share_of_atoms": 0.333, "formation_energy_eV_per_atom": -0.802, "structure_is_from": "the Materials Project"}], "energy_above_that_mixture_meV_per_atom": 79}, "structure": {"cell": {"a": 6.712, "c": 11.499}, "sites": [["Ti", "4c", 0, 0, 0], ["Ti", "16l", 0.1668, 0.6668, 0.1549], ["Ga", "8h", 0.3684, 0.8684, 0], ["Si", "4a", 0, 0, 0.25]], "relaxed_in": "r²SCAN", "before_relaxation": {"source": "a calculated one from the Alexandria database", "space_group": "I4/mcm", "cell": {"a": 6.758, "c": 11.288}, "sites": [["Ti", "4c", 0, 0, 0], ["Ti", "16l", 0.16, 0.66, 0.1583], ["Ga", "8h", 0.3636, 0.8636, 0], ["Si", "4a", 0, 0, 0.25]]}}, "run_times": {"relaxation_and_ground_state": ["The learned potential PET-MAD, first guess at the structure, which DFT may not use (16 atoms): 12 s on 4 vCPUs (AMD EPYC).", "r²SCAN single point, 2 runs (16 atoms): 19 s (200 k-points, light settings) and 20 s (32 k-points, spin-polarised) on 4 vCPUs (Intel Xeon).", "r²SCAN single point, 19 runs (spin-polarised): from 5 s to 1.9 min (both of those: 16 atoms, 200 k-points, light settings) on 16 vCPUs, summing to 12 min.", "r²SCAN relaxation, 3 runs (16 atoms, 144 k-points, spin-polarised): from 27 s (6 steps) to 92 s (5 steps) on 16 vCPUs (Intel Xeon), summing to 2.4 min.", "r²SCAN single point, 2 runs (16 atoms, 200 k-points, spin-polarised, light settings): 25 s to 1.8 min each on 16 vCPUs.", "r²SCAN single point with band energies (16 atoms, 432 k-points, bands at 90 k-points, spin-polarised): 39 s on 16 vCPUs (Intel Xeon).", "Together these used 4.7 vCPU-hours."]}}